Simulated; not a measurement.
{"material": "amorphous SiO₂/largely crystalline HfO₂ with an oxide layer of 75% Lu and 25% Sr", "family": "dipole layers between amorphous silica and largely crystalline hafnia", "design": {"dopant": "Lu", "codopant": "Sr", "share": 25}, "added_cations_1e14_per_cm2": {"Lu": 5.44, "Sr": 1.81}, "method": "Learned potentials made this structure. NEP89 quenched the two films, and PET-MAD relaxed them, and then, with every mass set to 25 u, melted the middle of the stack at 5000 K, held it at 3200 K for 4.5 ps, cooled it to 1400 K in 9 ps and then to 100 K, and relaxed it. r²SCAN at 500 eV (PAW, Γ point, dipole correction) then relaxed it for up to 12 steps, towards 0.12 eV/Å. Atoms tagged 0 stayed where the potentials put them, and those tagged 2 moved as one body. The undoped stacks' and crystalline oxides' values were calculated beforehand in the DFT code, with the same PAW files. A threshold shift is the vacuum step of a blank, which is the same stack with a layer of HfO₂, less this stack's.", "check_against_measurements": "This method missed its check: for six elements, differences between mean shifts were 0.32 V off, where 0.25 was allowed and predicting no change gives 0.44. That supports a large change's direction, and not its size. The other quantities are unchecked. No measured shift was compared for Lu. Measured with Sr alone, in other stacks: the most negative of five caps of unknown dose (Kirsch et al., Applied Physics Letters, 2008), whose shifts were 0.25 to 0.6 V in size (Sivasubramani et al., VLSI Symposium 2007).", "limits": "There is no silicon channel, gate metal or fixed charge, and the layer was put at the interface by hand. The potentials have no explicit long-range electrostatics. PET-MAD's energies favour large dipoles more than r²SCAN's do, so it probably exaggerates differences between layers. The slab's free faces can set its gap. The melt's height is fixed by an assumed volume for each oxide, which the added thickness mostly repeats.", "note": "This is one small glass. Its step scatters from glass to glass by 0.6 to 1.2 V, depending on the layer, so only the mean of many is a prediction. A state's shares are as the DFT code divides it among the atoms, and another division would give other shares.", "zero_of_the_shifts": "The blank only adds HfO₂ to HfO₂, which should shift nothing, yet its vacuum step lies 0.26 ± 0.05 V from that of the stack with no layer, for an unknown cause. So the zero of these shifts is unsure by about that much, and those from the blank were mostly more negative than the measured ones.", "threshold_shift_of_all_cells_V": {"mean": -0.418, "standard_error": 0.079, "cells": 126, "mean_from_the_stack_with_no_layer": -0.154}, "r2SCAN": {"vacuum_step_hafnia_less_silica_eV": -2.772, "slab_gap_eV": 2.841, "highest_filled_state_shares": {"Si": 0.04, "O": 0.89, "Hf": 0.0, "Sr": 0.0, "Lu": 0.07}, "lowest_empty_state_shares": {"Si": 0.0, "O": 0.53, "Hf": 0.43, "Sr": 0.03, "Lu": 0.01}, "threshold_shift_V": 0.919, "largest_force_left_eV_per_angstrom": 0.395, "dopants": {"Lu": {"effective_coordination_number": 4.95, "oxygen_bond_angstrom": 2.181, "share_of_its_oxygens_on_Si": 0.65, "share_of_its_oxygens_on_Hf": 0.58}, "Sr": {"effective_coordination_number": 5.65, "oxygen_bond_angstrom": 2.578, "share_of_its_oxygens_on_Si": 0.45, "share_of_its_oxygens_on_Hf": 1.0}}, "Si_O_Si_bridges": 37, "oxygens_on_one_Si": 22, "O_O_bonds": 0}, "structure_from_the_learned_potentials": {"cell_angstrom": [10.5, 10.5, 29.0], "elements": "Si Si Si O O O O O Si O O O O O O O O O Si O Si O O O Si O O O O O Si O Si O O Si Si O Si Si Si O O O Si O O O Si O O Si O Si Si O O O O O O O O Si O O O Si Si O Si Si Hf O O Hf Hf O Hf O O O O O O Hf O Hf O Hf Hf O O Hf Hf O O O O Hf O O Hf O O O O Hf Hf Hf O Hf O O O O O Hf O O O O O Hf O Hf Hf O Hf O O O Hf O Hf O O O O O Hf O O O O Sr Lu O Lu O O O O Lu Lu Sr Lu O O O O O Lu", "tags": "1010001100100101101101001010101101011000111101100110110100011001010110001221222122211212222212121222111211211122111121211121212211112222212111211111111111111111111", "positions_angstrom": [[4.583, 8.557, 11.099], [5.356, 6.507, 5.824], [5.572, 1.552, 9.14], [4.18, 5.397, 5.663], [1.628, 4.806, 5.592], [1.114, 8.47, 7.758], [4.744, 2.277, 10.319], [6.787, 3.831, 19.546], [8.049, 5.33, 6.036], [6.78, 2.412, 8.489], [9.481, 7.992, 13.679], [6.089, 2.103, 5.972], [2.906, 4.525, 7.887], [7.172, 0.935, 12.163], [0.042, 10.028, 5.959], [10.279, 5.801, 12.402], [5.506, 6.773, 14.251], [6.75, 5.894, 5.231], [2.872, 5.585, 9.11], [3.831, 7.738, 12.301], [1.043, 8.726, 6.166], [5.36, 7.877, 9.841], [2.514, 9.02, 5.607], [9.442, 9.755, 8.292], [0.874, 1.817, 9.403], [4.476, 9.098, 7.51], [1.41, 0.583, 10.319], [7.927, 3.803, 6.544], [2.014, 9.571, 12.596], [8.487, 1.21, 6.741], [6.544, 5.882, 13.299], [2.222, 2.746, 9.388], [0.017, 8.71, 8.916], [3.834, 9.23, 14.656], [3.513, 2.834, 5.95], [3.423, 3.227, 10.398], [9.271, 8.58, 15.179], [0.571, 7.324, 5.506], [4.574, 1.642, 6.323], [4.758, 7.742, 8.344], [6.684, 1.081, 13.669], [10.218, 2.546, 10.187], [6.298, 0.232, 9.732], [1.868, 4.65, 14.177], [0.358, 5.767, 5.944], [5.714, 4.489, 13.111], [0.722, 8.732, 10.395], [5.62, 6.753, 7.407], [9.351, 6.058, 8.47], [3.922, 4.767, 10.085], [9.096, 5.194, 9.79], [4.083, 9.208, 5.929], [2.503, 4.47, 16.942], [2.932, 8.497, 13.448], [9.804, 0.37, 7.163], [9.516, 7.489, 9.222], [4.896, 7.964, 5.205], [0.142, 5.61, 7.565], [4.504, 1.344, 7.928], [7.831, 8.138, 15.889], [2.771, 3.216, 11.86], [0.369, 1.413, 7.868], [4.37, 0.25, 5.506], [4.107, 4.382, 17.054], [9.456, 5.36, 5.209], [3.38, 9.411, 10.4], [3.315, 7.041, 8.51], [1.893, 9.727, 10.962], [6.944, 10.185, 11.126], [8.207, 6.273, 7.356], [3.06, 4.377, 6.264], [7.349, 2.369, 6.953], [8.018, 10.423, 19.643], [9.87, 5.189, 23.739], [6.373, 7.996, 23.794], [5.99, 8.407, 15.117], [1.123, 9.147, 23.363], [9.872, 10.439, 23.74], [8.12, 3.897, 23.368], [5.425, 8.34, 16.97], [1.122, 7.678, 21.973], [1.12, 5.153, 21.781], [2.87, 5.19, 23.734], [1.927, 3.612, 19.574], [7.959, 0.867, 17.924], [2.872, 1.314, 22.264], [3.102, 9.116, 18.687], [8.124, 9.146, 23.368], [6.368, 2.747, 23.795], [6.371, 1.31, 22.27], [1.121, 3.898, 23.363], [8.119, 2.426, 21.981], [2.905, 6.288, 20.154], [2.872, 6.564, 22.265], [9.893, 6.111, 17.227], [4.63, 10.403, 21.782], [6.19, 9.264, 19.488], [2.872, 8.0, 23.79], [4.627, 5.154, 21.783], [4.622, 3.897, 23.365], [9.884, 6.457, 20.247], [0.551, 1.897, 17.365], [1.086, 1.928, 19.262], [8.122, 7.676, 21.979], [6.368, 1.217, 20.055], [7.772, 5.456, 14.304], [8.121, 5.15, 21.784], [6.894, 7.819, 18.283], [0.443, 6.21, 14.157], [1.155, 5.385, 19.689], [4.624, 7.678, 21.976], [9.869, 1.311, 22.267], [4.856, 3.912, 15.72], [1.02, 6.759, 18.178], [9.463, 10.138, 15.521], [10.248, 2.446, 14.917], [8.121, 10.401, 21.785], [9.118, 1.495, 16.147], [6.371, 5.188, 23.742], [9.927, 4.504, 18.67], [4.581, 3.388, 18.279], [2.802, 2.128, 15.024], [1.12, 10.403, 21.781], [6.398, 2.304, 18.254], [9.875, 7.999, 23.791], [4.401, 10.359, 19.336], [4.625, 9.147, 23.365], [1.119, 2.426, 21.974], [8.233, 5.147, 19.669], [2.754, 1.021, 19.981], [6.515, 6.497, 19.964], [7.986, 6.114, 17.876], [6.373, 6.561, 22.268], [4.622, 2.428, 21.975], [9.871, 6.562, 22.266], [6.372, 10.437, 23.744], [2.873, 10.44, 23.733], [7.62, 3.054, 16.834], [2.87, 2.75, 23.789], [4.624, 5.827, 17.633], [1.317, 3.316, 15.64], [8.648, 8.728, 18.798], [9.872, 2.749, 23.792], [10.382, 4.986, 15.748], [7.813, 1.846, 14.522], [3.004, 7.47, 16.853], [3.788, 3.66, 13.6], [2.048, 7.431, 14.263], [4.796, 5.097, 19.651], [9.907, 1.011, 20.07], [4.934, 0.838, 17.588], [7.033, 6.707, 12.038], [8.215, 9.271, 11.016], [8.898, 7.364, 11.529], [4.282, 0.759, 15.451], [0.894, 8.822, 19.691], [6.864, 3.733, 14.953], [5.675, 9.438, 11.887], [1.513, 5.713, 9.909], [5.31, 1.937, 13.936], [10.38, 7.623, 15.947], [6.311, 10.287, 14.585], [0.251, 4.42, 10.852]]}, "structure_after_r2SCAN": {"cell_angstrom": [10.5, 10.5, 29.0], "elements": "Si Si Si O O O O O Si O O O O O O O O O Si O Si O O O Si O O O O O Si O Si O O Si Si O Si Si Si O O O Si O O O Si O O Si O Si Si O O O O O O O O Si O O O Si Si O Si Si Hf O O Hf Hf O Hf O O O O O O Hf O Hf O Hf Hf O O Hf Hf O O O O Hf O O Hf O O O O Hf Hf Hf O Hf O O O O O Hf O O O O O Hf O Hf Hf O Hf O O O Hf O Hf O O O O O Hf O O O O Sr Lu O Lu O O O O Lu Lu Sr Lu O O O O O Lu", "tags": "1010001100100101101101001010101101011000111101100110110100011001010110001221222122211212222212121222111211211122111121211121212211112222212111211111111111111111111", "positions_angstrom": [[4.461, 8.579, 11.108], [5.356, 6.507, 5.824], [5.549, 1.584, 9.15], [4.18, 5.397, 5.663], [1.628, 4.806, 5.592], [1.114, 8.47, 7.758], [4.709, 2.335, 10.306], [6.359, 3.563, 19.647], [8.049, 5.33, 6.036], [6.78, 2.412, 8.489], [9.494, 8.089, 13.64], [6.089, 2.103, 5.972], [2.906, 4.525, 7.887], [6.871, 0.988, 12.304], [0.042, 10.028, 5.959], [10.189, 5.868, 12.375], [5.552, 6.932, 13.952], [6.75, 5.894, 5.231], [2.838, 5.599, 9.1], [3.613, 7.76, 12.261], [1.043, 8.726, 6.166], [5.278, 7.912, 9.873], [2.514, 9.02, 5.607], [9.442, 9.755, 8.292], [0.805, 1.858, 9.397], [4.476, 9.098, 7.51], [1.285, 0.623, 10.332], [7.927, 3.803, 6.544], [1.845, 9.64, 12.6], [8.487, 1.21, 6.741], [6.581, 5.905, 13.176], [2.149, 2.796, 9.46], [0.017, 8.71, 8.916], [3.641, 9.28, 14.596], [3.513, 2.834, 5.95], [3.389, 3.267, 10.429], [9.113, 8.711, 15.097], [0.571, 7.324, 5.506], [4.574, 1.642, 6.323], [4.758, 7.742, 8.344], [6.484, 1.221, 13.823], [10.132, 2.584, 10.156], [6.203, 0.265, 9.829], [1.638, 4.728, 14.162], [0.358, 5.767, 5.944], [5.73, 4.507, 13.116], [0.678, 8.732, 10.408], [5.62, 6.753, 7.407], [9.351, 6.058, 8.47], [3.865, 4.806, 10.116], [9.084, 5.21, 9.784], [4.083, 9.208, 5.929], [2.38, 4.819, 16.964], [2.739, 8.533, 13.414], [9.804, 0.37, 7.163], [9.488, 7.509, 9.197], [4.896, 7.964, 5.205], [0.142, 5.61, 7.565], [4.504, 1.344, 7.928], [7.665, 8.168, 15.61], [2.771, 3.246, 11.915], [0.369, 1.413, 7.868], [4.37, 0.25, 5.506], [3.989, 4.623, 17.019], [9.456, 5.36, 5.209], [3.306, 9.51, 10.435], [3.315, 7.041, 8.51], [1.8, 9.785, 10.965], [6.794, 10.234, 11.249], [8.207, 6.273, 7.356], [3.06, 4.377, 6.264], [7.349, 2.369, 6.953], [7.541, 10.075, 19.641], [9.4, 4.884, 23.79], [5.903, 7.691, 23.845], [5.787, 8.479, 15.018], [0.653, 8.842, 23.414], [9.402, 10.134, 23.791], [7.65, 3.592, 23.419], [5.109, 8.178, 16.82], [0.652, 7.372, 22.024], [0.65, 4.848, 21.832], [2.4, 4.884, 23.786], [1.455, 3.43, 19.449], [7.581, 0.687, 18.02], [2.402, 1.009, 22.316], [2.758, 8.944, 18.716], [7.653, 8.841, 23.419], [5.898, 2.442, 23.846], [5.9, 1.005, 22.321], [0.651, 3.592, 23.414], [7.649, 2.121, 22.032], [2.447, 6.007, 20.214], [2.402, 6.258, 22.316], [9.398, 6.375, 17.241], [4.16, 10.098, 21.833], [5.665, 8.986, 19.545], [2.402, 7.694, 23.841], [4.157, 4.849, 21.834], [4.152, 3.592, 23.416], [9.38, 6.188, 20.31], [0.048, 1.381, 17.644], [0.623, 1.678, 19.437], [7.652, 7.371, 22.03], [5.901, 0.932, 20.1], [7.775, 5.533, 14.278], [7.65, 4.845, 21.836], [6.116, 7.424, 18.364], [0.178, 6.353, 14.144], [0.654, 5.202, 19.676], [4.154, 7.373, 22.028], [9.399, 1.006, 22.318], [4.735, 4.552, 15.623], [0.538, 6.728, 18.301], [9.229, 10.272, 15.401], [10.008, 2.704, 15.352], [7.651, 10.096, 21.836], [8.86, 1.491, 16.324], [5.901, 4.882, 23.793], [9.468, 4.42, 18.594], [4.335, 3.365, 18.007], [2.676, 2.388, 15.235], [0.65, 10.098, 21.832], [6.047, 2.104, 18.309], [9.404, 7.694, 23.842], [4.013, 10.212, 19.406], [4.155, 8.842, 23.416], [0.649, 2.121, 22.025], [7.786, 4.94, 19.63], [2.318, 0.791, 20.1], [6.003, 6.171, 20.104], [7.472, 5.95, 17.866], [5.903, 6.256, 22.32], [4.152, 2.123, 22.026], [9.401, 6.257, 22.318], [5.902, 10.132, 23.795], [2.403, 10.135, 23.784], [7.253, 2.924, 16.937], [2.399, 2.444, 23.84], [4.488, 5.933, 17.938], [1.171, 3.629, 15.687], [8.037, 8.382, 18.735], [9.402, 2.444, 23.843], [10.221, 5.274, 15.875], [7.682, 1.988, 14.56], [2.56, 7.444, 16.834], [3.716, 3.826, 13.649], [1.856, 7.477, 14.257], [4.29, 4.746, 19.759], [9.421, 0.707, 20.18], [4.534, 0.714, 17.67], [7.11, 6.554, 11.846], [8.106, 9.375, 11.168], [8.885, 7.436, 11.429], [3.987, 0.786, 15.505], [0.597, 8.712, 19.747], [6.766, 3.891, 15.038], [5.552, 9.392, 11.973], [1.475, 5.755, 9.898], [5.13, 2.117, 14.17], [10.162, 7.848, 16.05], [6.065, 10.453, 14.767], [0.216, 4.446, 10.855]]}, "run_times": ["melt and quench of 2 cells with the learned potential PET-MAD, 64 runs (163 atoms): 2,035 to 5,457 s each on 4 vCPUs (AMD EPYC, Intel Xeon).", "r²SCAN relaxation, 127 runs (163 atoms): 138 to 1,285 s each on 16 vCPUs (AMD EPYC, Intel Xeon).", "HSE06 single point, 4 runs (163 atoms): 678 to 1,212 s each on 16 vCPUs (Intel Xeon)."]}